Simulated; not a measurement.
{"formula": "Ba2MoO3F4", "space_group": "Cc", "property": "second-order optical susceptibility", "method": {"name": "r²SCAN perturbation theory to third order, for the electrons at low frequency with the ions held", "program": "The DFT code, with our own scripts for the figures over directions", "known_error": "In our tests on 17 crystals with gaps over 1.5 eV in r²SCAN, a main entry was typically 15% from the one measured with infrared light and at worst 3 times it, in NaNO₂, and small entries were far rougher."}, "notes": ["The response has local fields but no excitons, and keeps r²SCAN's own gap, which is about 3.7 eV on its k-mesh, though a mesh can miss the band edges.", "d is half of χ⁽²⁾, in Voigt's notation with x along a, y along b and z normal to both. Symmetry, and Kleinman's at low frequency, gives the entries that aren't listed, and all change sign in the inverted crystal.", "A powder's d is Kurtz and Perry's root mean square over orientations, which ignores phase matching. The largest d is a size, without its sign.", "The remaining notes are on the crystal's structure and ground state.", "In a wide-gap oxide of Ti, V, Nb, Ta, Mo or W, the gap in r²SCAN is typically 0 to 15% below the measured edge of absorption, by our tests."], "structure": {"cell": {"a": 11.421, "b": 9.428, "c": 7.198, "beta": 126.12}, "sites": [["Ba", "4a", 0, 0.1163, 0], ["Ba", "4a", 0.2072, 0.3214, 0.6803], ["Mo", "4a", 0.3839, 0.0343, 0.5581], ["O", "4a", 0.0587, 0.4085, 0.1787], ["O", "4a", 0.2834, 0.1823, 0.394], ["O", "4a", 0.3688, 0.061, 0.795], ["F", "4a", 0.0011, 0.1519, 0.3771], ["F", "4a", 0.1858, 0.0817, 0.8896], ["F", "4a", 0.3176, 0.464, 0.059], ["F", "4a", 0.4613, 0.1675, 0.1899]], "relaxed_in": "r²SCAN", "starting_structure": "a calculated one from the Materials Project"}, "values": {"powder_d_pm_per_V": 3.33, "largest_d_with_pump_and_harmonic_polarised_alike_pm_per_V": 7.17, "light_polarised_for_that_d": "at θ = 27° from z and φ = 180° from x", "d_pm_per_V": {"d33": -4.95, "d13": 2.74, "d32": -1.24, "d31": -1.23, "d12": 0.62, "d11": 0.33}, "refractive_indices_for_light_polarised": {"along b": 1.691, "at θ = 51° from z and φ = 0° from x": 1.711, "at θ = 39° from z and φ = 180° from x": 1.871}, "miller_ratio_pm_per_V": 0.362}, "ground_state": {"method": "r²SCAN", "program": "dft", "energy_above_hull_meV_per_atom": 0, "magnetic_order": "none"}, "notes_on_the_results": {"notes": ["Miller's ratio is the powder's d over the cube of the mean linear susceptibility. The run bounds its own numerical error at 0.01 pm/V in an entry of d."]}, "run_times": {"this_property": ["r²SCAN DFPT Raman tensors and χ⁽²⁾ with their ground state (20 atoms, 3×3×3 k-mesh, 4×4×4 k-mesh for the density and further k-points of its own for the field's response): 91 s on 16 vCPUs (AMD EPYC)."]}}